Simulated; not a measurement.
{"formula": "Ag2Se", "space_group": "Cmcm", "property": "Bader charges", "method": {"name": "r²SCAN, with Bader's analysis of the density", "program": "our DFT code", "known_error": "In our tests on over 100 crystals, our DFT code's and VASP's mean charges of an element differed by 0.01 e in the median, and by about 0.3 e at most, in perchlorates, where our DFT code's match a calculation with all the electrons."}, "notes": ["A Bader charge is not an oxidation state: in a salt it's usually smaller, and in an alloy it also counts how the atoms share the space.", "Our own script averages the atoms' charges, and gives any maximum of the density on a bond between two like atoms of a non-metal or metalloid to those atoms.", "The remaining notes are on the crystal's structure and ground state.", "A crystal with this formula and space group has been made, but this one began from another, predicted structure, and needn't have the same arrangement of atoms.", "r²SCAN puts Cu's and Ag's filled d levels too high, so such a compound's gap is typically 0.6 to 1.1 eV too narrow, and can close."], "structure": {"cell": {"a": 4.706, "b": 7.779, "c": 7.507}, "sites": [["Ag", "4a", 0, 0, 0], ["Ag", "4c", 0, 0.4323, 0.25], ["Se", "4c", 0, 0.783, 0.25]], "relaxed_in": "r²SCAN", "starting_structure": "a calculated one from the Open Quantum Materials Database"}, "values": {"mean_charges_e": {"Ag": 0.28, "Se": -0.55}, "mean_basin_volumes_Å3": {"Ag": 21.6, "Se": 25.5}}, "ground_state": {"method": "r²SCAN", "program": "our DFT code", "energy_above_hull_meV_per_atom": 18, "magnetic_order": "none"}, "notes_on_the_results": {"notes": ["The remaining notes are on the crystal's structure and ground state.", "The crystal lies 18 meV per atom above another structure of this formula, a measured one (COD 2230972) in space group P2_12_12_1."]}, "run_times": {"this_property": ["Our DFT code, r²SCAN single point with Bader charges (6 atoms, 288 k-points): 18 s on 4 vCPUs (Intel Xeon)."]}}